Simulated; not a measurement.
{"formula": "Y2ScMg", "space_group": "Imm2", "property": "magnetic ground state among collinear orders", "method": {"name": "r²SCAN", "program": "dft", "known_error": "On metals with no moment on V to Ni or in an f shell in our tests, it told rightly whether a magnet has a net moment or is an antiferromagnet in 4 of 7, gave moments to 7 of 18 that have no magnetic order, and made weak magnets' moments several times too large. Its competing phases and elements may have used any of our builds. Put on one zero, their energies agreed within 0.13 meV per atom in nine of ten, but about one magnetic run in fifty ended in another state."}, "values": {"magnetic_order": "none", "kind_of_order_is_decided_in_this_method": true, "net_moment_μB_per_formula_unit": 0.0}, "structure": {"cell": {"a": 3.764, "b": 5.358, "c": 11.247}, "sites": [["Y", "2a", 0, 0, 0], ["Y", "2b", 0, 0.5, 0.2211], ["Sc", "2a", 0, 0, 0.4537], ["Mg", "2b", 0, 0.5, 0.7375]], "relaxed_in": "r²SCAN", "starting_structure": "a calculated one from the Alexandria database"}, "ground_state": {"method": "r²SCAN", "program": "dft", "energy_above_hull_meV_per_atom": 52}, "notes_on_the_results": {"notes": ["No lower state came from starting with parallel or opposed spins. The first, coarse run had moments, which died in the relaxation."]}}